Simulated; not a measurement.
{"formula": "Cu3MnO6", "space_group": "P2_1/c", "property": "Bader charges", "method": {"name": "r²SCAN+U (U = 3 eV on Cu and 1.7 eV on Mn), with Bader's analysis of the density", "program": "our DFT code", "known_error": "In our tests on over 100 crystals, our DFT code's and VASP's mean charges of an element differed by 0.01 e in the median, and by about 0.3 e at most, in perchlorates, where our DFT code's match a calculation with all the electrons."}, "notes": ["Sites are numbered by element in the order of the structure's list, and are given only where an element's atoms differ by 0.05 e or more.", "A Bader charge is not an oxidation state: in a salt it's usually smaller, and in an alloy it also counts how the atoms share the space.", "Our own script averages the atoms' charges, and gives any maximum of the density on a bond between two like atoms of a non-metal or metalloid to those atoms.", "The remaining notes are on the crystal's structure and ground state.", "In our tests on ten oxides and oxychlorides of divalent Cu, the gap in r²SCAN with a U missed measured ones by 0.4 eV on average, and was from 1.0 too narrow to 0.4 too wide.", "r²SCAN+U can choose the wrong magnetic order, or give one to a crystal that really has none.", "Where Cu is beyond divalent, the gap and the moments can be false: r²SCAN with a U gave both to LaCuO₃, whose films are paramagnetic metals (Wang et al., arXiv:2504.07369, 2025)."], "caution": "The crystal's structure or ground state is in some doubt; see the notes after the results.", "values": {"mean_charges_e": {"Cu": 1.34, "Mn": 2.03, "O": -1.01}, "charges_of_unlike_sites_e": {"Cu1": 1.26, "Cu2": 1.39}, "mean_basin_volumes_Å3": {"Cu": 8.6, "Mn": 6.5, "O": 10.7}}, "structure": {"cell": {"a": 4.928, "b": 5, "c": 9.137, "beta": 120.99}, "sites": [["Cu", "2a", 0, 0, 0], ["Cu", "4e", 0.1983, 0.031, 0.7011], ["Mn", "2d", 0.5, 0, 0.5], ["O", "4e", 0.1514, 0.1782, 0.4765], ["O", "4e", 0.1958, 0.7112, 0.3782], ["O", "4e", 0.4377, 0.1376, 0.296]], "relaxed_in": "r²SCAN+U (U = 3 eV on Cu and 1.7 eV on Mn)", "starting_structure": "a calculated one from the Open Quantum Materials Database"}, "ground_state": {"method": "r²SCAN+U", "program": "our DFT code", "energy_above_hull_meV_per_atom": 152, "magnetic_order": "ferrimagnetic", "kind_of_order_is_decided_in_this_method": false}, "notes_on_the_results": {"notes": ["The remaining notes are on the crystal's structure and ground state.", "The magnetic order is undecided, since the lowest states are too close to rank with confidence.", "The gap depends on the order: in r²SCAN+U and on the same k-points, another state, with opposed spins and no net moment, has a gap that is 0.35 eV wider."]}, "run_times": {"this_property": ["Our DFT code, r²SCAN+U single point with Bader charges (20 atoms, 480 k-points, spin-polarised): 79 s on 16 vCPUs (AMD EPYC)."]}}